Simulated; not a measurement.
{"title": "Mo dissolved in HfC", "series": ["Guests in HfC, between the sites", "Guests in HfC, on the Hf site", "Mo in conducting carbides, between the sites", "Mo in conducting carbides, on a metal's site"], "method": "Plane-wave PAW DFT in our DFT code, in a neutral periodic cell of the ideal crystal, of fixed size, at 0 K, with no zero-point energy or spin–orbit coupling. The learned potentials PET-MAD-S 1.6 and PET-OMat-S 1.0 proposed starting structures, and give none of the values. r²SCAN relaxed them with quicker settings: a 2×2×2 k-mesh, a smearing of 0.2 eV, coarser grids, larger cores for a host's late metals, and plane waves that fade out around 390 eV. r²SCAN's energies are single points at those structures, on a 5×5×5 mesh (interpolated from a coarser one) with that cutoff at 450 eV and a search for lower electronic and magnetic states, and are extrapolated from a smearing of 0.1 eV to none. PBEsol, RPBE and optB86b-vdW gave single points on the coarse mesh, with spin only where r²SCAN has moments and with those structures stretched to each one's own lattice, and take r²SCAN's correction for the mesh.", "definitions": "A solution energy is that of putting one guest atom in the crystal, and is positive where that costs energy. The guest comes from body-centred cubic Mo. A removed host atom goes to a reservoir at either of two limits. Each is where the host meets that pure element (hexagonal close-packed Hf; diamond) or, if that comes first, where the other element's vacancies cost nothing. Each method has its own limits, which are named as in r²SCAN. These are outer bounds, which ignore antisites, the host's other compounds and any that the guest would form. A relaxation volume is by how much the defect would swell a free crystal, from the cell's pressure. The strain energy is roughly what that swelling would take off the solution energy, and hasn't been taken off. A route's highest saddle includes the making of any vacancy, and so is its activation energy in equilibrium, along its easiest direction. Routes and sites that aren't listed aren't compared, and may be lower.", "known_errors": "These solution energies haven't been checked against measurements. Interstitials' barriers in compounds haven't been checked against measurements. In compounds, activation energies were on average 51% off the measured ones, and 9 of 10 were too high. That misses our mark for the values. In tests, a final mesh 1.6 times as dense moved 9 solution energies by 0.03 eV on average (0.9% of their size, and 0.06 eV at most). Cells of twice the size moved 15 solution energies by 0.05 eV on average (1.4% of their size, and 0.19 eV at most). VASP in our DFT code's place moved 9 solution energies by 0.01 eV on average (0.3% of their size, and 0.03 eV at most).", "doubts": ["Some of these results are doubtful; see the notes after them."], "host": {"name": "HfC", "structure": "rock salt", "space_group": "Fm-3m (225)", "r²SCAN lattice constants, Å": [4.641, 4.641, 4.641], "r²SCAN bulk modulus, GPa": 245, "supercell": "128 sites, at least 13.13 Å from their images", "formation energy, eV per atom": {"r²SCAN": -1.14, "PBEsol": -1.0, "RPBE": -0.97, "optB86b-vdW": -1.05}, "r²SCAN mean Bader charges, e": {"Hf": 2.07, "C": -2.07}, "r²SCAN chemical potentials, in eV from the pure elements'": {"Hf-rich (where C vacancies cost nothing)": {"Hf": -0.84, "C": -1.44}, "C-rich": {"Hf": -2.28, "C": 0.0}}}, "sites": {"on the Hf site": {"solution energy, eV": {"against pure Hf": {"r²SCAN": 2.29, "PBEsol": 2.0, "RPBE": 2.07, "optB86b-vdW": 2.09}, "Hf-rich (where C vacancies cost nothing)": {"r²SCAN": 1.46, "PBEsol": 1.2, "RPBE": 1.24, "optB86b-vdW": 1.4}, "C-rich": {"r²SCAN": 0.01, "PBEsol": -0.01, "RPBE": 0.12, "optB86b-vdW": -0.01}}, "agreement": "r²SCAN, PBEsol, RPBE and optB86b-vdW put its value against pure Hf from 2.00 to 2.29 eV, a spread of 13% of r²SCAN's value.", "in r²SCAN": {"guest's nearest atoms' distances, Å": {"C": [2.26, 2.26, 2.26, 2.26, 2.26, 2.26]}, "guest's Bader charge, e": 1.59, "guest's Bader volume, Å³": 12.1, "guest's moment, μB": 0.0, "relaxation volume, Å³": -5.6, "those distances in the perfect crystal, Å": {"C": [2.32, 2.32, 2.32, 2.32, 2.32, 2.32]}, "guest's distance from the site, Å": 0.0, "largest move of a host atom, Å": 0.06, "strain energy of the fixed cell, eV": 0.01, "atoms around the guest (x y z from it, Å)": "C -2.26 0.00 0.00; C 0.00 -2.26 0.00; C 0.00 0.00 -2.26; C 0.00 0.00 2.26; C 0.00 2.26 0.00; C 2.26 0.00 0.00; Hf -2.31 -2.31 0.00; Hf 0.00 -2.31 -2.31; Hf -2.31 0.00 -2.31; Hf -2.31 0.00 2.32; Hf 0.00 -2.31 2.32; Hf -2.31 2.32 0.00; Hf 0.00 2.32 -2.31; Hf 2.32 -2.31 0.00; Hf 2.32 0.00 -2.31; Hf 0.00 2.31 2.31; Hf 2.32 0.00 2.31; Hf 2.31 2.31 0.00"}}, "added, as an interstitial": {"solution energy, eV": {"r²SCAN": 9.76, "PBEsol": 9.97, "RPBE": 9.38, "optB86b-vdW": 9.84}, "agreement": "r²SCAN, PBEsol, RPBE and optB86b-vdW put it from 9.38 to 9.97 eV, a spread of 6% of r²SCAN's value.", "in r²SCAN": {"form": "The guest lies off the sites, 2.0 Å from the nearest.", "guest's nearest atoms' distances, Å": {"C": [1.98, 1.98, 1.98, 1.98], "Hf": [2.47, 2.47, 2.47, 2.47]}, "guest's Bader charge, e": 0.94, "guest's Bader volume, Å³": 10.8, "guest's moment, μB": 0.0, "relaxation volume, Å³": 27.8, "atoms around the guest (x y z from it, Å)": "C -1.15 1.14 1.14; C 1.14 1.14 -1.15; C 1.14 -1.15 1.14; C -1.14 -1.14 -1.14; Hf 1.42 1.42 1.42; Hf -1.43 -1.43 1.41; Hf 1.41 -1.43 -1.43; Hf -1.43 1.41 -1.43", "strain energy of the fixed cell, eV": 0.37}}}, "compared": {"Hf-rich (where C vacancies cost nothing)": {"lowest of these sites": {"r²SCAN": "Hf site", "PBEsol": "Hf site", "RPBE": "Hf site", "optB86b-vdW": "Hf site"}, "each route's highest saddle over the guest on its lowest site, eV": {"as an interstitial": {"r²SCAN": 9.21, "PBEsol": 9.42, "RPBE": 8.92, "optB86b-vdW": 9.12}, "by Hf vacancies": {"r²SCAN": 13.25, "PBEsol": 13.32, "RPBE": 12.01, "optB86b-vdW": 13.34}}, "lowest of these routes": {"r²SCAN": "as an interstitial", "PBEsol": "as an interstitial", "RPBE": "as an interstitial", "optB86b-vdW": "as an interstitial"}}, "C-rich": {"lowest of these sites": {"r²SCAN": "Hf site", "PBEsol": "Hf site", "RPBE": "Hf site", "optB86b-vdW": "Hf site"}, "each route's highest saddle over the guest on its lowest site, eV": {"as an interstitial": {"r²SCAN": 10.66, "PBEsol": 10.64, "RPBE": 10.04, "optB86b-vdW": 10.54}, "by Hf vacancies": {"r²SCAN": 11.81, "PBEsol": 12.1, "RPBE": 10.89, "optB86b-vdW": 11.92}}, "lowest of these routes": {"r²SCAN": "as an interstitial", "PBEsol": "as an interstitial", "RPBE": "as an interstitial", "optB86b-vdW": "as an interstitial"}}}, "notes_on_the_results": {"doubts": ["The route by Hf vacancies has doubts, which its own record lists."]}, "run_times": ["r²SCAN relaxation of the perfect supercell, in our DFT code (128 atoms): 133 s on 16 vCPUs (AMD EPYC).", "r²SCAN single points at the full cutoff, on the fine mesh with a search for lower electronic states, and on the coarse mesh, in our DFT code, 4 runs (128 to 129 atoms): 469 to 4,181 s each on 32 vCPUs (AMD EPYC, Intel Xeon).", "single points in PBEsol, RPBE, optB86b-vdW, in our DFT code, 3 runs (128 to 129 atoms): 237 to 2,616 s each on 8 vCPUs (AMD EPYC, Intel Xeon).", "relaxations of a reference crystal or molecule in each functional, in our DFT code, 8 runs (1 to 8 atoms): 5 to 24 s each on 8 vCPUs (AMD EPYC).", "a search for single sites' forms with the learned potential PET-OMat-S 1.0, which only proposes structures (128 atoms): 116 s on 4 vCPUs (AMD EPYC).", "r²SCAN relaxations of one site, in our DFT code (128 atoms): 441 s on 8 vCPUs (AMD EPYC).", "a search for forms and paths with the learned potential PET-OMat-S 1.0, which only proposes structures (129 atoms): 643 s on 8 vCPUs (Intel Xeon).", "a stretch of the search for the lowest path, which is many r²SCAN relaxations and elastic bands, in our DFT code, 2 runs (129 atoms): 2,663 to 3,299 s each on 16 vCPUs (AMD EPYC 9755, Intel Xeon).", "single points in HSE06, in our DFT code (129 atoms): 76 s on one H100."]}